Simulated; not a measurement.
{"formula": "HoRh3B", "space_group": "Pm-3m", "property": "electric field gradients and quadrupole couplings", "method": {"name": "r²SCAN", "program": "our DFT code", "known_error": "In our tests on 74 crystals, none a known magnet or with a U, 83 quadrupole couplings lay typically 10% from the measured ones, but small ones can be far off, and in four salts with nearly degenerate d orbitals Fe's Mössbauer splittings were mostly 1.6 to 3 times too large."}, "notes": ["The gradients are for atoms at rest. Vzz is the tensor's principal value of largest size.", "The gradients are those of the magnetic state, whose order, uneven filling of the orbitals or slight distortion can give a site a gradient or an asymmetry that the structure's symmetry forbids. Where it makes a site's atoms differ, the largest is given.", "In our tests on five metals of lanthanides with 4f in the core, each relaxed in both codes, our DFT code's and VASP's gradients at atoms other than the lanthanide and Pt differed by up to a quarter, and small ones and their asymmetries by more.", "The remaining notes are on the crystal's structure and ground state.", "Ho is calculated as trivalent, with its 4f electrons held in the core, so their moment and levels are left out. Its PAW file is pslibrary's, regenerated with an added f projector that was set by agreement with VASP."], "caution": "The crystal's structure or ground state is in some doubt; see the notes after the results.", "values": {"sites": {"Ho": {"Vzz_1e21_V_per_m2": 0.0}, "Rh": {"Vzz_1e21_V_per_m2": -3.85, "asymmetry": 0.0, "Vzz_axis": "along ⟨100⟩ (towards a neighbouring B)"}, "B": {"Vzz_1e21_V_per_m2": 0.0}}}, "structure": {"cell": {"a": 4.159}, "sites": [["Ho", "1a", 0, 0, 0], ["Rh", "3c", 0, 0.5, 0.5], ["B", "1b", 0.5, 0.5, 0.5]], "relaxed_in": "r²SCAN", "starting_structure": "a measured one from the Crystallography Open Database"}, "ground_state": {"method": "r²SCAN", "program": "our DFT code", "energy_above_hull_meV_per_atom": 0, "magnetic_order_without_4f_moments": "ferromagnetic", "kind_of_order_is_decided_in_this_method": false}, "notes_on_the_results": {"notes": ["Among the atoms of Rh, Vzz lies along 3 different directions.", "By Löwdin's projections, Rh's d orbitals hold 8.28 electrons, and dxy + dx²−y² − (dxz + dyz)/2 − dz² is +0.37, with z along the axis of Vzz. These counts move charge from anions to cations, so they compare only between sites with like neighbours, and to about 0.03 electron. A positive imbalance makes Vzz more positive, but uneven p orbitals, which aren't counted, often outweigh it.", "The remaining notes are on the crystal's structure and ground state.", "The magnetic order is undecided, since the lowest states are too close to rank with confidence. DFT often gives a metal weak moments, outside its 4f shells, that the real one lacks, so this one's may not be real."]}, "run_times": {"this_property": ["Our DFT code, r²SCAN single point with electric field gradients, 2 runs (5 atoms, spin-polarised): 27 s (2,916 k-points) and 47 s (5,488 k-points) on 4 vCPUs (AMD EPYC).", "Our DFT code, r²SCAN single point (5 atoms, 1,372 k-points, spin-polarised): 19 s on 4 vCPUs (AMD EPYC).", "Together these used 6.2 vCPU-minutes."]}}